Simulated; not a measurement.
{"formula": "V6NiPt", "space_group": "Pm-3", "property": "plasma frequency and Fermi velocity", "method": {"name": "r²SCAN", "program": "The DFT code and BoltzTraP2 26.3.1", "known_error": "In our tests on 28 metals, its plasma frequencies missed the measured ones by 13% in the median and were mostly too high, most of all in the magnets Fe and FeSn, at 1.7 and 2.6 times the measured."}, "notes": ["BoltzTraP2 interpolated the bands from 3940 irreducible k-points. The sums over the Fermi surface are at 300 K, without spin–orbit coupling, averaged over magnetic domains. The plasma frequency is Drude's, unscreened. All electrons are taken to have one mean free path λ, which isn't calculated. Correlations that make electrons heavier are left out.", "These are the figures of the magnetic order that is given, and can change much with that order."], "caution": "The crystal's structure or ground state is in some doubt; see the notes after the results.", "values": {"plasma_frequency_eV": 2.45, "rms_fermi_velocity_1e5_m_per_s": 1.7, "resistivity_times_mean_free_path_1e-16_ohm_m2": 16.3}, "structure": {"cell": {"a": 4.722}, "sites": [["V", "6f", 0.245, 0, 0.5], ["Ni", "1a", 0, 0, 0], ["Pt", "1b", 0.5, 0.5, 0.5]], "relaxed_in": "r²SCAN", "starting_structure": "a calculated one from the Open Quantum Materials Database"}, "ground_state": {"method": "r²SCAN", "program": "dft", "energy_above_hull_meV_per_atom": 21, "magnetic_order": "antiferromagnetic"}, "notes_on_the_results": {"notes": ["On their own k-mesh, these sums have 1.05 states per eV and atom at the Fermi level.", "The remaining notes are on the crystal's structure and ground state.", "DFT often gives a metal weak moments that the real one lacks, so this one's may not be real."]}, "run_times": {"this_property": ["r²SCAN single point with band energies, 13 runs (8 atoms, 896 k-points, spin-polarised): from 63 s (bands at 200 k-points) to 1.9 min (bands at 686 k-points) on 16 vCPUs, summing to 17 min.", "BoltzTraP2, band interpolation and Boltzmann transport, 3 runs (8 atoms): from 6 s (14 bands, 200 irreducible k-points) to 13 s (16 bands, 1,373 irreducible k-points) on 4 vCPUs (AMD EPYC), summing to 27 s.", "BoltzTraP2, band interpolation and Boltzmann transport (8 atoms, 16 bands, 3,940 irreducible k-points): 61 s on 32 vCPUs (AMD EPYC).", "Together these used 5.2 vCPU-hours."]}}